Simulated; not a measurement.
{"formula": "SrLa2SnN", "space_group": "P4/mmm", "property": "Mössbauer parameters", "of": {"nucleus": "119Sn"}, "method": {"name": "r²SCAN+rVV10", "program": "dft", "known_error": "In our tests its isomer shifts missed 27 measured ones by 0.12 mm/s on average, and its splittings were typically a quarter off, and too large for tin(II)."}, "notes": ["The parameters are for atoms at rest. Velocities are for the γ ray of 23.87 keV. The splitting has the sign of eQVzz, for the excited level's tabulated quadrupole moment Q of −132 mb (Stone, IAEA, INDC(NDS)-0833, 2021).", "The isomer shift is against CaSnO₃ or SnO₂, from the density at the nucleus by a straight line that is fitted to the measured shifts of 27 sites. How well it ranks similar crystals hasn't been tested.", "Spin–orbit coupling is left out, which can move the gradients at and beside Sn. In our tests it moved some heavy elements' by next to nothing, and Bi's in Bi₂Se₃ by over half."], "values": {"sites": {"Sn": {"isomer_shift_mm_per_s": 1.75, "quadrupole_splitting_mm_per_s": -0.16, "Vzz_1e21_V_per_m2": 1.91, "asymmetry": 0, "Vzz_axis": "along c"}}}, "structure": {"cell": {"a": 5.075, "c": 5.201}, "sites": [["Sr", "1a", 0, 0, 0], ["La", "2e", 0, 0.5, 0.5], ["Sn", "1c", 0.5, 0.5, 0], ["N", "1b", 0, 0, 0.5]], "relaxed_in": "r²SCAN+rVV10", "starting_structure": "a calculated one from the Alexandria database"}, "ground_state": {"method": "r²SCAN+rVV10", "program": "dft", "energy_above_hull_meV_per_atom": 24, "magnetic_order": "none"}, "notes_on_the_results": {"notes": ["By Löwdin's projections, Sn's valence shell holds 1.35 s and 3.18 p electrons, of which the p orbital along the axis of Vzz holds 1.02 electrons, and the two across it 1.08 each on average. These counts move charge from anions to cations, so they compare only between sites with like neighbours, and to about 0.03 electron. In our tests an imbalance of under 0.2 electron followed the gradient poorly. In a few test crystals an s electron was worth about +3.6 mm/s of shift, and a p electron −0.4."]}, "run_times": {"this_property": ["r²SCAN+rVV10 single point with electric field gradients (5 atoms, 2,816 k-points): 11 s on 16 vCPUs (AMD EPYC).", "r²SCAN+rVV10 single point with electric field gradients (5 atoms, 1,372 k-points): 19 s on 4 vCPUs (AMD EPYC).", "r²SCAN+rVV10 single point (5 atoms, 640 k-points): 13 s on 4 vCPUs (AMD EPYC).", "Together these used 5.1 vCPU-minutes."]}}